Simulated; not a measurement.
{"formula": "YPt2GaSi", "space_group": "P4/nmm", "property": "relaxed structure and formation energy", "method": {"name": "r²SCAN", "program": "our DFT code", "known_error": "On alloys and other crystals with few anions or none in our tests, it missed measured formation enthalpies by 0.05 eV per atom and volumes by 1.5% on average. Its competing phases and elements may have used any of our builds. Put on one zero, their energies agreed within 0.13 meV per atom in nine of ten, but about one magnetic run in fifty ended in another state."}, "notes": ["A learned potential took the relaxation's first steps, and DFT finished it. No distortion of lower symmetry was looked for, except any that an order of spins or orbitals brings, so the crystal may be unstable against one.", "The values with spin–orbit coupling rest on a further run, with no atom moved. All the others leave it out. In our tests on six compounds, our DFT code and VASP differed by 0.01 eV per atom on average in the coupling's effect on the formation energy.", "The hull is built from a list of measured and predicted phases of these elements, in the same method. Most of those were relaxed by a learned potential and then loosely by DFT, which in a few left the potential's cell as it was.", "In our tests the cohesive energies of 22 transition metals missed by 0.4 eV per atom on average, and a compound carries its elements' errors in proportion.", "The states at the Fermi level are averaged over about 0.1 eV.", "A label such as Pt1 counts that element's sites, in the structure's order.", "The formation energy is relative to hcp Y (ferromagnetic in r²SCAN, unlike the real metal; the moments lower that metal by about 40 meV per Y atom), fcc Pt, α-Ga and diamond Si.", "Our list of phases has no other structure of this formula, so none was compared."], "values": {"formation_energy_eV_per_atom": -1.142, "energy_above_hull_meV_per_atom": 0, "cohesive_energy_eV_per_atom": 5.74, "band_gap_eV": 0.0, "states_at_fermi_level_per_eV_per_atom": 0.47, "unenhanced_sommerfeld_coefficient_mJ_per_K2_per_mol_of_atoms": 1.1, "density_g_per_cm3": 10.83, "volume_Å3_per_atom": 17.69, "magnetic_order": "none", "formation_energy_with_spin_orbit_eV_per_atom": -1.127, "band_gap_with_spin_orbit_eV": 0.0, "states_at_fermi_level_with_spin_orbit_per_eV_per_atom": 0.49, "dimensions_of_bonding": 3, "is_polar": false, "nearest_neighbours_Å": {"Pt–Si": 2.32, "Pt–Ga": 2.55, "Y–Pt": 3.13}, "neighbours": {"Y": "8 Pt (4 at 3.13 and 4 at 3.30 Å), 4 Si at 3.19 Å and 4 Ga at 3.30 Å", "Pt1": "4 Si at 2.46 Å, 4 Pt at 2.94 Å and 4 Y at 3.30 Å", "Pt2": "1 Si at 2.32 Å, 4 Ga at 2.55 Å and 4 Y at 3.13 Å", "Ga": "4 Pt at 2.55 Å, 4 Ga at 2.94 Å and 4 Y at 3.30 Å [distorted cuboctahedron]", "Si": "5 Pt (1 at 2.32 and 4 at 2.46 Å) and 4 Y at 3.19 Å"}, "shortest_distances_of_other_pairs_Å": {"Si–Si": 3.95}, "lowest_mixture_of_other_formulas": [{"formula": "YPt2Si2", "space_group": "P4/nmm", "share_of_atoms": 0.5, "formation_energy_eV_per_atom": -1.167, "structure_is_from": "the Materials Project"}, {"formula": "Y4Pt7Ga6", "space_group": "Im-3m", "share_of_atoms": 0.425, "formation_energy_eV_per_atom": -1.127, "structure_is_from": "our own calculations"}, {"formula": "PtGa2", "space_group": "Fm-3m", "share_of_atoms": 0.075, "formation_energy_eV_per_atom": -0.63, "structure_is_from": "the Materials Project"}], "energy_above_that_mixture_meV_per_atom": -32}, "structure": {"origin_choice": 2, "cell": {"a": 4.156, "c": 10.243}, "sites": [["Y", "2c", 0.25, 0.25, 0.2503], ["Pt", "2a", 0.75, 0.25, 0], ["Pt", "2c", 0.25, 0.25, 0.6447], ["Ga", "2b", 0.75, 0.25, 0.5], ["Si", "2c", 0.25, 0.25, 0.8711]], "relaxed_in": "r²SCAN", "before_relaxation": {"source": "a calculated one from the Open Quantum Materials Database", "space_group": "P4/nmm", "origin_choice": 2, "cell": {"a": 4.171, "c": 10.342}, "sites": [["Y", "2c", 0.25, 0.25, 0.2501], ["Pt", "2a", 0.75, 0.25, 0], ["Pt", "2c", 0.25, 0.25, 0.6458], ["Ga", "2b", 0.75, 0.25, 0.5], ["Si", "2c", 0.25, 0.25, 0.871]]}}, "notes_on_the_results": {"notes": ["No lower state came from starting with parallel or opposed spins. The first, coarse run had moments, which died in the relaxation."]}, "run_times": {"relaxation_and_ground_state": ["The learned potential PET-MAD, first guess at the structure, which DFT may not use (10 atoms): 12 s on 4 vCPUs (AMD EPYC).", "Our DFT code, r²SCAN single point, 9 runs (10 atoms): from 8 s (196 k-points, light settings) to 18 s (196 k-points, spin-polarised, light settings) on 4 vCPUs (AMD EPYC), summing to 1.9 min.", "Our DFT code, r²SCAN single point, 3 runs (20 atoms, spin-polarised, light settings): from 11 s (98 k-points) to 17 s (108 k-points) on 16 vCPUs (AMD EPYC), summing to 41 s.", "Our DFT code, r²SCAN relaxation, 3 runs (10 atoms): from 11 s (486 k-points, 5 steps) to 18 s (256 k-points, spin-polarised, 6 steps) on 16 vCPUs (AMD EPYC), summing to 42 s.", "Our DFT code, r²SCAN single point with band energies (10 atoms, 256 k-points, bands at 126 k-points): 10 s on 16 vCPUs (AMD EPYC).", "Our DFT code, r²SCAN single point with density of states (10 atoms, 147 k-points, 1,176-point k-mesh for the density of states): 15 s on 4 vCPUs (AMD EPYC).", "Our DFT code, r²SCAN+SOC single point with density of states (10 atoms, 147 k-points, 1,176-point k-mesh for the density of states): 19 s on 16 vCPUs (AMD EPYC).", "Together these used 39 vCPU-minutes."]}}